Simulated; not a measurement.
{"formula": "SrZn2Sn2", "space_group": "P2_1/m", "property": "surface energy and work function", "of": {"face": "(1 1 -2)", "termination": "ZnSn, with Zn at 0.49 Å beneath it as cut"}, "method": {"name": "r²SCAN on a slab", "program": "dft", "known_error": "In our r²SCAN tests, work functions were 0.2 eV too low on average and up to 0.7 (37 faces of 16 crystals), and five elements' mean surface energies within 21% of measurement; compounds' are untested."}, "notes": ["The surface stress is rough: in our test on one face of a metal, it went from 0.8 to 1.9 N/m with the mesh and the thickness.", "The slab is bare and stoichiometric. A learned potential (PET-OMat) chose its cut and starting positions, from which r²SCAN relaxed it, with its middle held. A reconstruction may have been missed, and no other thickness was tried.", "The values leave out spin–orbit coupling."], "structure": {"cell": {"a": 4.684, "b": 4.593, "c": 11.295, "beta": 90.91}, "sites": [["Sr", "2e", 0.2346, 0.25, 0.2456], ["Zn", "2e", 0.2486, 0.25, 0.6377], ["Zn", "2e", 0.7874, 0.25, 0.9987], ["Sn", "2e", 0.2871, 0.25, 0.8697], ["Sn", "2e", 0.7458, 0.25, 0.5017]], "relaxed_in": "r²SCAN", "starting_structure": "a calculated one from the Materials Project", "slab": {"atoms": 40, "thickness_A": 11.4, "surface_cell": {"a": 6.56, "b": 13.0, "gamma": 90.0}}}, "values": {"surface_energy_J_per_m2": 0.6, "work_function_eV": 3.96, "tensile_surface_stress_averaged_over_directions_N_per_m": 0.9, "outer_atoms_move_out_from_slab_middle_A": {"Sn": 0.25, "Zn": -0.26}}, "ground_state": {"method": "r²SCAN", "program": "dft", "energy_above_hull_meV_per_atom": 0, "magnetic_order": "none"}, "notes_on_the_results": {"notes": ["The cut breaks 9.4 Sr–Sn (3.48 to 3.72 Å), 9.4 Sr–Zn (3.50 to 3.84 Å), 9.4 Zn–Sn (2.76 to 2.81 Å), 2.3 Sn–Sn (3.25 to 3.31 Å) and 1.2 Zn–Zn (3.04 Å) bonds per nm², for the two new faces together."]}, "run_times": {"this_property": ["The learned potential PET-OMat, first guess at the structure, which DFT may not use (10 atoms): 7 s on 4 vCPUs (Intel Xeon).", "The learned potential PET-OMat, screening and relaxations of candidate slabs, 3 runs (at most 112 atoms): from 33 s (1 face) to 4.6 min (15 faces) on 16 vCPUs (AMD EPYC), summing to 6.3 min.", "r²SCAN relaxation in a fixed cell, 5 runs (cell with vacuum): from 14 s (10 atoms, 64 k-points, 4 steps) to 1.7 min (40 atoms, 18 k-points, 7 steps) on 16 vCPUs, summing to 5.3 min.", "r²SCAN single point, 9 runs: from 32 s (10 atoms, 144 k-points, cell with vacuum) to 2.4 min (40 atoms, 45 k-points, cell with vacuum) on 16 vCPUs (Intel Xeon), summing to 8.0 min.", "Together these used 5.2 vCPU-hours.", "These runs were for 5 cuts of its faces together."]}}